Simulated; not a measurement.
{"material": "Ir(111) on CaMoO₄(112) (scheelite structure)", "family": "metal films on oxides and halides", "design": {"metal": "Ir(111)", "substrate": "CaMoO4(112)"}, "interface": "Ir(111) on CaMoO₄(112) (scheelite structure)", "metal_structure": "fcc", "model": "A clean film on a clean face, at 0 K. It is strained to a common cell with at least six of its atoms to a layer, and never to a smaller one or a multiple of that, even where the two lattices match, so it usually meets the face at many different sites. The work of adhesion is the work to part them, or twice the metal's surface energy if that is less. The contact angle follows from it by the Young–Dupré equation.", "method": "r²SCAN+rVV10 with PAW at 450 eV, in the DFT code. The learned potential PET-MAD searched for the face's reconstruction and the film's placing, and DFT relaxed the lowest that it found, with the ceramic's lower half held and the film's outer layers rigid. There is no dipole correction. Each material's crystal and surface energy, and an insulator's band edges, were calculated once beforehand, and aren't among this design's timed runs.", "check_against_measurements": {"summary": "The work of adhesion was compared with published wetting, mostly read at second hand (Harding 1970, Ogino 1973, Li 1992, Gladkikh 2015, and others). Nearly all is of liquid drops, whose works were divided by 0.78, the median ratio of the liquids' measured tensions to the calculated surface energies. On 46 pairs, changes were 0.73 J/m² off, against 0.84 for predicting none, but changes of substrate alone were no better than predicting none, and Fe, Co and Ni on silica came out about 1 J/m² too low. So the least change is supported only for a change of metal. A single contact angle, fitted to all pairs, does better, at 0.60. Pairs that reacted in the laboratory were left out, though some are allowed here, such as Ti on MgO. The angle was not scored, and the height and the barrier are unchecked. Three pairs that were found later, on Y₂O₃ and BaTiO₃, were missed by 0.4 to 0.6 J/m², and leave those figures nearly as they are. Only 16 of the listed crystals were compared, so the rest are unchecked, as are films of Sb, Bi and compounds.", "properties": {"work of adhesion": {"bar": "missed, with an error in a change of 0.73 J/m² where at most 0.45 was allowed, and 73% of signs right where 80% were needed", "least_change_taken_as_resolved": "0.8 J/m²"}}, "failed": {"a work of adhesion's change between two substrates": "an error in a change of 0.68 J/m², against a bar of 0.45 and 0.60 for predicting no change"}}, "warnings": ["There is no Hubbard U, and no spin unless the metal is a magnet, so electrons that pass to the oxide's cations are poorly described."], "work_of_adhesion_J_per_m2": 0.82, "work_to_part_J_per_m2": 0.82, "work_to_part_before_sides_relax_J_per_m2": 1.14, "work_to_part_by_PET_MAD_J_per_m2": 0.49, "given_back_as_sides_relax_J_per_m2": {"film": 0.04, "ceramic": 0.28}, "contact_angle_degrees": 136, "metal_surface_energy_J_per_m2": 2.91, "ceramic_surface_energy_mean_of_both_faces_J_per_m2": 0.8, "first_layer_above_highest_ceramic_atom_angstrom": 1.89, "first_layer_to_nearest_ceramic_atom": {"Ir–O": {"least_angstrom": 1.95, "mean_angstrom": 2.9, "film_atoms": 15, "film_atoms_near_the_least": 4, "near_means_within_angstrom": 0.35}, "Ir–Ca": {"least_angstrom": 3.18, "mean_angstrom": 3.84, "film_atoms": 15, "film_atoms_near_the_least": 5, "near_means_within_angstrom": 0.35}, "Ir–Mo": {"least_angstrom": 3.43, "mean_angstrom": 3.99, "film_atoms": 15, "film_atoms_near_the_least": 7, "near_means_within_angstrom": 0.35}}, "in_the_top_angstrom_of_a_cell_of_the_bare_face": "2 O", "area_angstrom2": 99.2, "film_principal_strains": [0.0444, -0.005], "angle_as_laid_between_film_shortest_in_plane_bond_and_face_shortest_repeat_degrees": 0.0, "k_mesh": [3, 3, 1], "electron_barrier_with_HSE06_edges_eV": 1.18, "ceramic_HSE06_gap_on_its_mesh_eV": 4.86, "barrier_range_over_the_middle_atoms_eV": 0.62, "barrier_definition": "The bulk's HSE06 conduction edge, lined up on the electrostatic potential at the slab's middle atoms, less the slab's r²SCAN+rVV10 Fermi level. The range is the span of those atoms' line-ups. That span is between single sites of a thin, relaxed slab, and isn't the mean's error. In 173 test designs the innermost atoms alone moved the mean by at most about 0.25 eV.", "bulk_HSE06_and_r2SCAN_edges_seconds_on_16_CPUs": 61, "crystals": ["CaMoO₄ is indexed in I41/a, with a = 5.202 Å, c = 11.306 Å, as DFT relaxed it. It started from the Crystallography Open Database's entry 1570754, which PET-MAD relaxed first."], "structure_relaxed_by_PET_MAD": {"cell_angstrom": [[-7.357, 6.744, 0.0], [-7.357, -6.744, 0.0], [0.0, 0.0, 28.731]], "elements": ["O", "O", "O", "O", "O", "O", "O", "O", "Ca", "Ca", "Ca", "Ca", "Mo", "Mo", "Mo", "Mo", "O", "O", "O", "O", "O", "O", "O", "O", "O", "O", "O", "O", "O", "O", "O", "O", "Ca", "Ca", "Ca", "Ca", "Mo", "Mo", "Mo", "Mo", "O", "O", "O", "O", "O", "O", "O", "O", "O", "O", "O", "O", "O", "O", "O", "O", "Ca", "Ca", "Ca", "Ca", "Mo", "Mo", "Mo", "Mo", "O", "O", "O", "O", "O", "O", "O", "O", "Ir", "Ir", "Ir", "Ir", "Ir", "Ir", "Ir", "Ir", "Ir", "Ir", "Ir", "Ir", "Ir", "Ir", "Ir", "Ir", "Ir", "Ir", "Ir", "Ir", "Ir", "Ir", "Ir", "Ir", "Ir", "Ir", "Ir", "Ir", "Ir", "Ir", "Ir", "Ir", "Ir", "Ir", "Ir", "Ir", "Ir", "Ir", "Ir", "Ir", "Ir", "Ir", "Ir", "Ir", "Ir", "Ir", "Ir", "Ir", "Ir", "Ir", "Ir", "Ir", "Ir", "Ir", "Ir", "Ir", "Ir", "Ir", "Ir", "Ir"], "positions_angstrom": [[-9.052, -0.825, 5.5], [-1.695, -0.825, 5.5], [-8.756, -4.53, 6.372], [-8.756, 2.214, 6.372], [-6.949, 4.402, 6.59], [-6.949, -2.342, 6.59], [-5.829, 1.802, 6.787], [-5.829, -4.943, 6.787], [-13.003, -0.516, 7.315], [-5.646, -0.516, 7.315], [-3.587, 2.626, 7.288], [-10.944, 2.626, 7.288], [-9.242, -0.638, 7.173], [-1.885, -0.638, 7.173], [-7.3, -3.962, 7.171], [-7.3, 2.782, 7.171], [-3.403, 0.334, 7.366], [-10.76, 0.334, 7.366], [-9.671, -2.236, 7.869], [-9.671, 4.508, 7.869], [-7.758, 0.045, 7.966], [-0.401, 0.045, 7.966], [-5.136, 4.104, 8.541], [-5.136, -2.64, 8.541], [-7.632, -3.972, 8.938], [-7.632, 2.772, 8.938], [-5.15, 0.11, 9.483], [-12.507, 0.11, 9.483], [-3.348, 2.328, 9.581], [-10.704, 2.328, 9.581], [-9.581, -0.264, 10.025], [-2.224, -0.264, 10.025], [-9.196, -2.646, 10.274], [-9.196, 4.098, 10.274], [-7.357, -6.019, 10.274], [-7.357, 0.726, 10.274], [-5.518, 4.098, 10.274], [-5.518, -2.646, 10.274], [-3.678, 0.726, 10.274], [-11.035, 0.726, 10.274], [-6.965, 5.11, 10.675], [-6.977, -1.666, 10.685], [-5.828, 2.502, 10.98], [-5.815, -4.235, 11.006], [-11.417, -2.037, 11.072], [-4.068, -2.032, 11.086], [-8.781, -4.6, 11.676], [-8.914, 1.949, 11.832], [-3.995, 0.724, 12.026], [-11.369, 0.725, 12.031], [-8.896, -1.86, 12.509], [-8.874, 4.761, 12.457], [-6.798, 0.318, 12.516], [-14.223, 0.328, 12.718], [-5.843, 4.371, 13.106], [-5.787, -2.282, 13.21], [-5.545, 2.093, 13.391], [-5.561, -4.575, 13.42], [-11.02, -1.396, 13.356], [-3.577, -1.323, 13.372], [-9.198, -4.606, 13.407], [-9.346, 1.983, 13.55], [-7.284, -1.292, 13.088], [-7.322, 5.387, 13.11], [-3.367, 3.03, 13.649], [-10.692, 3.13, 13.787], [-2.097, 0.49, 13.929], [-9.969, 0.49, 14.33], [-7.815, -3.876, 14.32], [-7.813, 2.331, 14.432], [-7.637, -0.887, 14.735], [-7.691, 5.295, 14.8], [-15.075, 0.677, 16.767], [-12.599, -0.69, 16.706], [-17.595, 4.673, 16.719], [-15.124, 3.3, 16.612], [-17.606, -0.689, 16.728], [-15.105, -2.001, 16.721], [-12.575, -3.39, 16.7], [-17.578, 2.0, 16.719], [-19.943, -2.048, 16.699], [-17.602, -3.378, 16.693], [-15.07, -4.698, 16.606], [-19.933, 0.655, 16.68], [-12.639, 1.989, 16.701], [-17.588, -6.098, 16.588], [-22.418, -0.711, 16.7], [-15.928, 2.013, 18.872], [-13.458, 0.655, 18.884], [-11.002, -0.679, 18.859], [-15.902, 4.698, 18.822], [-18.398, 0.656, 18.899], [-15.939, -0.693, 18.881], [-13.483, -2.047, 18.862], [-18.382, 3.354, 18.899], [-20.846, -0.69, 18.853], [-18.388, -2.043, 18.887], [-15.909, -3.385, 18.813], [-20.855, 2.001, 18.827], [-20.846, -3.391, 18.848], [-18.343, -4.756, 18.85], [-15.904, -6.078, 18.801], [-16.768, 3.354, 21.017], [-14.315, 2.005, 21.017], [-11.863, 0.657, 21.017], [-9.411, -0.692, 21.017], [-19.22, 2.005, 21.017], [-16.768, 0.657, 21.017], [-14.315, -0.692, 21.017], [-11.863, -2.041, 21.017], [-21.672, 0.657, 21.017], [-19.22, -0.692, 21.017], [-16.768, -2.041, 21.017], [-14.315, -3.39, 21.017], [-21.672, -2.041, 21.017], [-19.22, -3.39, 21.017], [-16.768, -4.739, 21.017], [-15.133, 0.657, 23.231], [-12.68, -0.692, 23.231], [-17.585, 4.703, 23.231], [-15.133, 3.354, 23.231], [-17.585, -0.692, 23.231], [-15.133, -2.041, 23.231], [-12.68, -3.39, 23.231], [-17.585, 2.005, 23.231], [-20.037, -2.041, 23.231], [-17.585, -3.39, 23.231], [-15.133, -4.739, 23.231], [-20.037, 0.657, 23.231], [-12.68, 2.005, 23.231], [-17.585, -6.088, 23.231], [-22.489, -0.692, 23.231]]}, "structure_relaxed_by_DFT": {"cell_angstrom": [[-7.357, 6.744, 0.0], [-7.357, -6.744, 0.0], [0.0, 0.0, 28.731]], "elements": ["O", "O", "O", "O", "O", "O", "O", "O", "Ca", "Ca", "Ca", "Ca", "Mo", "Mo", "Mo", "Mo", "O", "O", "O", "O", "O", "O", "O", "O", "O", "O", "O", "O", "O", "O", "O", "O", "Ca", "Ca", "Ca", "Ca", "Mo", "Mo", "Mo", "Mo", "O", "O", "O", "O", "O", "O", "O", "O", "O", "O", "O", "O", "O", "O", "O", "O", "Ca", "Ca", "Ca", "Ca", "Mo", "Mo", "Mo", "Mo", "O", "O", "O", "O", "O", "O", "O", "O", "Ir", "Ir", "Ir", "Ir", "Ir", "Ir", "Ir", "Ir", "Ir", "Ir", "Ir", "Ir", "Ir", "Ir", "Ir", "Ir", "Ir", "Ir", "Ir", "Ir", "Ir", "Ir", "Ir", "Ir", "Ir", "Ir", "Ir", "Ir", "Ir", "Ir", "Ir", "Ir", "Ir", "Ir", "Ir", "Ir", "Ir", "Ir", "Ir", "Ir", "Ir", "Ir", "Ir", "Ir", "Ir", "Ir", "Ir", "Ir", "Ir", "Ir", "Ir", "Ir", "Ir", "Ir", "Ir", "Ir", "Ir", "Ir", "Ir", "Ir"], "positions_angstrom": [[-9.052, -0.825, 5.5], [-1.695, -0.825, 5.5], [-8.756, -4.53, 6.372], [-8.756, 2.214, 6.372], [-6.949, 4.402, 6.59], [-6.949, -2.342, 6.59], [-5.829, 1.802, 6.787], [-5.829, -4.943, 6.787], [-13.003, -0.516, 7.315], [-5.646, -0.516, 7.315], [-3.587, 2.626, 7.288], [-10.944, 2.626, 7.288], [-9.242, -0.638, 7.173], [-1.885, -0.638, 7.173], [-7.3, -3.962, 7.171], [-7.3, 2.782, 7.171], [-3.403, 0.334, 7.366], [-10.76, 0.334, 7.366], [-9.671, -2.236, 7.869], [-9.671, 4.508, 7.869], [-7.758, 0.045, 7.966], [-0.401, 0.045, 7.966], [-5.136, 4.104, 8.541], [-5.136, -2.64, 8.541], [-7.632, -3.972, 8.938], [-7.632, 2.772, 8.938], [-5.15, 0.11, 9.483], [-12.507, 0.11, 9.483], [-3.348, 2.328, 9.581], [-10.704, 2.328, 9.581], [-9.581, -0.264, 10.025], [-2.224, -0.264, 10.025], [-9.196, -2.646, 10.274], [-9.196, 4.098, 10.274], [-7.357, -6.019, 10.274], [-7.357, 0.726, 10.274], [-5.518, 4.098, 10.274], [-5.518, -2.646, 10.274], [-3.678, 0.726, 10.274], [-11.035, 0.726, 10.274], [-6.977, 5.11, 10.63], [-6.982, -1.663, 10.652], [-5.807, 2.486, 10.933], [-5.807, -4.243, 10.973], [-11.416, -2.014, 11.046], [-4.066, -2.02, 11.064], [-8.789, -4.614, 11.594], [-8.906, 1.974, 11.77], [-3.999, 0.722, 12.015], [-11.36, 0.745, 12.021], [-8.912, -1.853, 12.459], [-8.888, 4.778, 12.411], [-6.81, 0.319, 12.486], [-14.183, 0.321, 12.664], [-5.848, 4.335, 12.998], [-5.778, -2.288, 13.14], [-5.562, 2.081, 13.42], [-5.566, -4.568, 13.457], [-11.021, -1.426, 13.368], [-3.564, -1.329, 13.368], [-9.193, -4.616, 13.334], [-9.339, 1.966, 13.497], [-7.288, -1.306, 13.043], [-7.313, 5.379, 13.038], [-3.37, 3.002, 13.583], [-10.662, 3.13, 13.78], [-2.047, 0.475, 13.856], [-9.972, 0.479, 14.275], [-7.812, -3.856, 14.215], [-7.804, 2.299, 14.39], [-7.637, -0.916, 14.69], [-7.645, 5.243, 14.73], [-15.058, 0.686, 16.682], [-12.599, -0.676, 16.63], [-17.585, 4.683, 16.641], [-15.113, 3.314, 16.568], [-17.595, -0.681, 16.643], [-15.09, -1.986, 16.639], [-12.579, -3.379, 16.624], [-17.571, 2.01, 16.649], [-19.946, -2.038, 16.627], [-17.6, -3.366, 16.611], [-15.068, -4.695, 16.542], [-19.934, 0.668, 16.601], [-12.638, 1.998, 16.624], [-17.567, -6.092, 16.542], [-22.408, -0.7, 16.628], [-15.932, 2.016, 18.782], [-13.47, 0.66, 18.79], [-11.001, -0.673, 18.775], [-15.916, 4.707, 18.746], [-18.389, 0.668, 18.812], [-15.935, -0.683, 18.788], [-13.488, -2.039, 18.77], [-18.376, 3.364, 18.813], [-20.847, -0.682, 18.764], [-18.372, -2.039, 18.793], [-15.924, -3.378, 18.732], [-20.857, 2.01, 18.733], [-20.853, -3.376, 18.756], [-18.347, -4.746, 18.768], [-15.919, -6.072, 18.722], [-16.768, 3.361, 20.924], [-14.316, 2.013, 20.924], [-11.864, 0.664, 20.924], [-9.412, -0.685, 20.924], [-19.221, 2.013, 20.924], [-16.768, 0.664, 20.924], [-14.316, -0.685, 20.924], [-11.864, -2.034, 20.924], [-21.673, 0.664, 20.924], [-19.221, -0.685, 20.924], [-16.768, -2.034, 20.924], [-14.316, -3.383, 20.924], [-21.673, -2.034, 20.924], [-19.221, -3.383, 20.924], [-16.768, -4.732, 20.924], [-15.134, 0.664, 23.138], [-12.681, -0.685, 23.138], [-17.586, 4.71, 23.138], [-15.134, 3.361, 23.138], [-17.586, -0.685, 23.138], [-15.134, -2.034, 23.138], [-12.681, -3.383, 23.138], [-17.586, 2.013, 23.138], [-20.038, -2.034, 23.138], [-17.586, -3.383, 23.138], [-15.134, -4.732, 23.138], [-20.038, 0.664, 23.138], [-12.681, 2.013, 23.138], [-17.586, -6.081, 23.138], [-22.49, -0.685, 23.138]]}, "run_times": ["search of a film's placings with PET-MAD (132 atoms): 264 s on 16 vCPUs (AMD EPYC).", "r²SCAN+rVV10 relaxation of a slab, 5 runs (60 to 132 atoms): 35 to 400 s each on 16 vCPUs (AMD EPYC, Intel Xeon).", "r²SCAN+rVV10 levels of a slab (132 atoms): 146 s on 16 vCPUs (Intel Xeon)."]}